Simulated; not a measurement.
{"formula": "In4SnS8", "space_group": "R3m", "property": "band gap", "method": {"name": "HSE06, without phonons or spin–orbit coupling, but for the values that name the coupling", "program": "dft", "known_error": "In our tests on 150 semiconductors to which it gave 1 to 4 eV, HSE06 missed the measured gap by 0.3 eV on average, and was up to about 1 eV too narrow in ionic ones."}, "notes": ["HSE06's band edges were sought on its k-mesh, at points where the ground state's bands lie at or near their edges, and where its own levels pointed to a narrower gap. So a place that symmetry doesn't fix is usually taken from those bands, and is only rough.", "The change that spin–orbit coupling makes to the gap is from HSE06 made self-consistent with it.", "Coordinates of k are in the reciprocal axes of the conventional cell."], "values": {"band_gap_eV": 1.25, "gap_type": "indirect", "valence_top_at": "near k = (0.25, 0.25, 0)", "conduction_bottom_at": "Γ", "least_direct_gap_eV": 1.29, "least_direct_gap_at": "Γ", "band_gap_with_spin_orbit_eV": 1.25, "gap_type_with_spin_orbit": "indirect, but nearly direct", "least_direct_gap_with_spin_orbit_eV": 1.27}, "measured": ["Measured on SnIn4S8 (Fd-3m): band gap 2.0 eV (approximate).", "Measured on SnIn4S8 (cubic, Fd-3m): optical gap 2.08 eV (powder, 298 K, diffuse reflectance Tauc plot)."], "structure": {"cell": {"a": 7.594, "c": 18.581}, "sites": [["In", "3a", 0, 0, 0], ["In", "9b", 0.1541, 0.8459, 0.4657], ["Sn", "3a", 0, 0, 0.6203], ["S", "3a", 0, 0, 0.3831], ["S", "3a", 0, 0, 0.8668], ["S", "9b", 0.1543, 0.8457, 0.7147], ["S", "9b", 0.1715, 0.8285, 0.2159]], "relaxed_in": "r²SCAN", "starting_structure": "a calculated one from the Materials Project"}, "ground_state": {"method": "r²SCAN", "program": "dft", "energy_above_hull_meV_per_atom": 19, "band_gap_eV": 0.78, "band_gap_with_spin_orbit_eV": 0.77, "magnetic_order": "none"}, "run_times": {"this_property": ["HSE06 single point with band energies, 2 runs (13 atoms): 26 s (16 k-points, bands at 1 k-point) and 51 s (4×4×4 k-mesh, bands at 2 k-points) on 16 vCPUs (AMD EPYC).", "HSE06+SOC single point with band energies (13 atoms, 16 k-points, bands at 1 k-point): 3.0 min on 16 vCPUs (AMD EPYC).", "Together these used 69 vCPU-minutes."]}}